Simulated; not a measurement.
{"fragment": "CO", "formula": "CO", "covered_by": "O*, 20 in the cell, or 14.8 a nm²", "face": "Ru(10-15)", "about": "Part of a network of reactions for the thermal atomic layer deposition of Ru on itself. The slab was cut from the crystal at rev-vdW-DF2's lattice (a = 2.711, c = 4.276 Å), and is 7.2 Å thick, with its lowest 50% of atoms held. It has narrow (0001) terraces, between steps of both close-packed sorts. In rev-vdW-DF2's tests of this slab with Cl, CO and an adatom, a finer k-mesh than the energies' moved an energy of adsorption by up to 0.01 eV (0.6%), a wider cell (where the site was the same) by 0.01 eV (0.6%), and more held layers by 0.13 eV (7.0%), where the percentages are of those energies' mean size.", "method": "Plane-wave PAW DFT in our DFT code. rev-vdW-DF2 made the structures and vibrations, from starts that learned potentials proposed, and r²SCAN+rVV10, optB88-vdW and RPBE are single points on those structures. optB88-vdW is close kin to rev-vdW-DF2, so their agreement shows little. RPBE has no dispersion, so it binds large fragments too weakly, to the slab and to each other. A star marks what is adsorbed. Energies are electronic, with no zero-point energy unless they say so. PET-MAD ran with D3 dispersion. The slab is Ru80, with its lowest 40 atoms held, in a cell of 1.35 nm² by 25 Å, with a dipole correction. Its k-mesh is 2×2 shifted for structures and 3×3 for energies, which are extrapolated from a Gaussian smearing of 0.2 eV. Each energy had a search for lower electronic states. rev-vdW-DF2's also tested for a magnet, and the other methods have spin only where it found one. In a bond or a structure the slab's atoms are marked (s) and the layer's (l), and z is from the slab's highest atom under the layer alone. Atoms count as bonded within 1.22 times the sum of their covalent radii plus 0.1 Å, and hollows of different stacking aren't told apart. Wavenumbers are with the slab held still, so by the reduced mass the stretch of a bond to one of its atoms is too low, by up to about half where that atom is much the lighter. The layer is held still too, so the stretch of a heavy atom's bond to one of its light atoms can be several times too low. The layer's copies are spectators, and whatever the equation names is added to them. Every structure has that same count, which stay whole on the slab but are arranged anew, and its energy is taken against the layer alone, as its own search arranged it, which needn't be the lowest way. What is added can squeeze the spectators into the rest of a small cell, which can cost more than on a wide face at this coverage. Only a metal atom that is added, bare or in a complex, may bond to spectators, and not if one of its ligands is their like. Any other bond to one counts as another species, and so as another step. Whether such a layer would form, or last at a process's temperature, isn't tested here.", "the_layer_alone_in_rev-vdW-DF2": {"copies_by_their_bonds": {"O to 3 Ru": 14, "O to 2 Ru": 6}}, "known_errors": ["Against 9 binding energies of H, O and small molecules on Ru, Rh and Ir, derived from measurements, the mean absolute error was 0.33 eV (29% of the mean size) in rev-vdW-DF2, 0.49 (43%) in r²SCAN+rVV10, 0.33 (29%) in optB88-vdW and 0.29 (25%) in RPBE. In rev-vdW-DF2, all of them were too strong. RPBE's error is mostly that of NH₃ and two alkanes, which it binds too weakly or not at all. In rev-vdW-DF2, 7 differences between them of over 0.2 eV (0.61 on average) were 25% off, and 100% had the right sign. So rev-vdW-DF2 missed our pass mark (0.2 eV and 25%, with differences under 50% off and 85% right in sign). Trends between faces are barely tested. No measured case had a halogen, a precursor or a large ligand, or was on Mo or a compound.", "That check is of clean faces. Among spectators only two values were checked, water's binding among O on Ru and CO's barrier to burning among O on Rh (with 0.44 of a layer, against the measured 0.5), and the mean absolute error was 0.18 eV (20% of the mean size) in rev-vdW-DF2, 0.33 (37%) in r²SCAN+rVV10, 0.18 (21%) in optB88-vdW and 0.27 (30%) in RPBE. These are too few for a pass.", "A lower arrangement may exist. A fragment that is no step's reactant has seldom had such a start.", "Of 161 random states and tops on covered faces, a search twice as long from another seed found one lower by over 0.1 eV for 29 (18%), by 1.12 eV at most, and only a higher one for 25. It found one for 1 of the 2 that had none.", "In 14 random cases with no spin in the narrower cells, VASP's r²SCAN+rVV10 gave the saddles' heights over their two ends within 0.008 eV of this program's on average (1.0% of their mean size), and 0.04 eV at worst."], "search": "The learned potential PET-MAD relaxed 64 starts, and then 32 changes to the lowest. Some were set aside, as it bonded to a spectator (3 starts); two spectators came within bonding distance (2 starts); one of the slab's atoms left its site (2 starts). Another learned potential relaxed the lowest again. DFT relaxed 3 of the proposed structures.", "reaction": "CO(g) → CO*", "its_energy_eV": {"covered": {"rev-vdW-DF2": -1.23, "r²SCAN+rVV10": -1.48, "optB88-vdW": -1.2, "RPBE": -0.58, "range": "0.90 eV, 80% of their mean size (0.28 eV without RPBE)", "signs": "agree"}, "clean": {"rev-vdW-DF2": -2.17, "r²SCAN+rVV10": -2.4, "optB88-vdW": -2.03, "RPBE": -1.42}}, "rise_from_the_clean_face_eV": {"rev-vdW-DF2": 0.94, "r²SCAN+rVV10": 0.93, "optB88-vdW": 0.83, "RPBE": 0.84, "range": "0.11 eV, 12% of their mean size (0.11 eV without RPBE)", "signs": "agree"}, "in_rev-vdW-DF2": {"bonded": "C to 1 Ru", "bonded_on_the_clean_face": "C to 3 Ru; O to 2 Ru", "bonds_to_the_slab_Å": {"C1–Ru(s)": [1.92]}, "own_bonds_Å": {"C1–O2": 1.14}, "bader_charge_e": -0.01, "bader_charges_e": {"C1": 1.04, "O2": -1.05}, "work_function_eV": {"the_layer_alone": 6.89, "with_it": 6.67}, "wavenumbers_cm-1": "76 92 368 430 456 2035", "to_the_nearest_spectators_Å": ["C1–O(l) 2.62", "C1–O(l) 2.62", "C1–O(l) 2.82"], "structure_Å": "C1 0.00 0.00 1.40; O2 -0.62 -0.06 2.36; Ru(s) 1.18 0.12 -0.12; O(l) -1.21 -1.52 -0.37; O(l) -1.52 1.21 -0.37; O(l) 2.45 -1.19 0.65"}, "run_times": ["a search for a fragment's layers with the learned potential PET-MAD (112 atoms): 3,385 s on 16 vCPUs (AMD EPYC).", "anneals by molecular dynamics, and relaxations with a learned potential, and not DFT (100 atoms): 160 s on one shared H100.", "relaxations with a learned potential, and not DFT, 2 runs (100 to 102 atoms): 2 to 3 s each on one shared H100.", "rev-vdW-DF2 relaxation of a slab in our DFT code, 8 runs (100 to 102 atoms): 105 to 311 s each on 16 vCPUs (AMD EPYC).", "rev-vdW-DF2 single point on a slab in our DFT code, with a search for lower electronic states, 4 runs (100 to 102 atoms): 106 to 760 s each on 16 vCPUs (AMD EPYC, Intel Xeon).", "a search for a fragment's poses with the learned potential PET-MAD (82 atoms): 158 s on 16 vCPUs (AMD EPYC).", "a search for a fragment's poses among spectators with the learned potential PET-MAD (102 atoms): 411 s on 16 vCPUs (AMD EPYC).", "r²SCAN+rVV10 single point on a slab in our DFT code, with a search for lower electronic states, 2 runs (100 to 102 atoms): 338 to 684 s each on 16 vCPUs (Intel Xeon).", "optB88-vdW single point on a slab in our DFT code, with a search for lower electronic states, 2 runs (100 to 102 atoms): 83 to 139 s each on 16 vCPUs (AMD EPYC).", "RPBE single point on a slab in our DFT code, with a search for lower electronic states, 2 runs (100 to 102 atoms): 84 to 109 s each on 16 vCPUs (AMD EPYC, Intel Xeon).", "rev-vdW-DF2 force constants of an adsorbate by finite differences in our DFT code (102 atoms): 362 s on 16 vCPUs (AMD EPYC)."]}